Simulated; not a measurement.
{"formula": "AgTiO(AsO4)", "space_group": "C2/c", "property": "surface energy and band edges", "of": {"face": "(1 0 0)", "termination": "O, with O at 0.58 Å and AgTiOAs at 1.19 Å beneath it as cut"}, "method": {"name": "r²SCAN on a slab, with HSE06 for the band edges that are marked so", "program": "dft", "known_error": "In our tests on ten faces, ionisation energies were on average 0.4 eV off in HSE06 and 0.8 in r²SCAN, and up to 1.1 and 1.7 too low (MgO), and seven faces' affinities 0.3 and 0.4 eV off on average, and up to 0.9 and 1.2; the surface energy is untested."}, "notes": ["The cut breaks 6.3 Ag–O (2.50 Å) and 6.3 Ti–O (2.01 Å) bonds per nm², for the two new faces together.", "The slab is bare and stoichiometric. A learned potential (PET-OMat) chose its cut and starting positions, from which r²SCAN relaxed it, with its middle held. A reconstruction may have been missed.", "The remaining notes are on the crystal's structure and ground state.", "r²SCAN puts Cu's and Ag's filled d levels too high, so such a compound's gap is typically 0.8 to 1.5 eV too narrow, and can close."], "caution": "Some of these results are doubtful; see the notes after them.", "values": {"surface_energy_J_per_m2": 0.52, "ionisation_energy_eV": 6.53, "electron_affinity_eV": 4.73, "ionisation_energy_hse06_eV": 7.44, "electron_affinity_hse06_eV": 4.35, "gap_at_face_eV": 1.8, "tensile_surface_stress_averaged_over_directions_N_per_m": 1.4, "outer_atoms_move_out_from_slab_middle_A": {"O": -0.02}}, "structure": {"cell": {"a": 6.789, "b": 8.902, "c": 7.179, "beta": 114.47}, "sites": [["Ag", "4e", 0, 0.3252, 0.25], ["Ti", "4a", 0, 0, 0], ["As", "4e", 0, 0.6833, 0.25], ["O", "4e", 0, 0.0583, 0.25], ["O", "8f", 0.0988, 0.2092, 0.6133], ["O", "8f", 0.1924, 0.431, 0.914]], "relaxed_in": "r²SCAN", "starting_structure": "a calculated one from the Alexandria database", "slab": {"atoms": 96, "thickness_A": 18.5, "surface_cell": {"a": 7.18, "b": 8.9, "gamma": 90.0}}}, "ground_state": {"method": "r²SCAN", "program": "dft", "energy_above_hull_meV_per_atom": 4, "magnetic_order": "none"}, "notes_on_the_results": {"notes": ["The surface energy isn't converged with thickness: a thinner slab gives 0.57 J/m².", "Relaxed in a learned potential, the crystal itself gains a little by distorting, which may have lowered this surface energy by up to 0.03 J/m².", "The surface stress isn't converged with thickness: a thinner slab gives 2.0 N/m."]}, "run_times": {"this_property": ["The learned potential PET-OMat, first guess at the structure, which DFT may not use (16 atoms): 8 s on 4 vCPUs (AMD EPYC).", "The learned potential PET-OMat, screening and relaxations of candidate slabs, 3 runs (at most 128 atoms): from 3.1 min (1 face) to 16 min (15 faces) on 16 vCPUs (AMD EPYC), summing to 22 min.", "r²SCAN relaxation in a fixed cell, 6 runs (cell with vacuum): from 28 s (48 atoms, 9 k-points, 8 steps) to 2.7 min (48 atoms, 9 k-points, 16 steps) on 16 vCPUs, summing to 6.1 min.", "r²SCAN single point, 10 runs (cell with vacuum): from 10 s (64 atoms, 4 k-points) to 47 s (48 atoms, 12 k-points) on 16 vCPUs, summing to 3.8 min.", "r²SCAN single point, 3 runs (16 atoms): from 20 s (60 k-points) to 25 s (72 k-points) on 4 vCPUs (Intel Xeon), summing to 66 s.", "r²SCAN single point with band energies, 3 runs (cell with vacuum): from 44 s (64 atoms, 12 k-points, bands at 29 k-points) to 2.1 min (80 atoms, 12 k-points, bands at 29 k-points) on 16 vCPUs, summing to 4.3 min.", "r²SCAN single point with band energies, 2 runs (16 atoms, bands at 1 k-point): 13 s (45 k-points) and 14 s (48 k-points) on 4 vCPUs (Intel Xeon).", "HSE06 single point, 4 runs: from 31 s (16 atoms, 48 k-points) to 65 s (48 atoms, 6 k-points, cell with vacuum) on 16 vCPUs, summing to 3.5 min.", "Together these used 11 vCPU-hours.", "These runs were for 3 cuts of its faces together."]}}